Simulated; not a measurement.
{"formula": "RaSr3Co4O12", "space_group": "P1", "property": "refractive index and optical absorption", "method": {"name": "r²SCAN+U by independent particles, moved to HSE06's gap, without excitons, local fields, phonons or spin–orbit coupling", "program": "dft", "known_error": "We have no test on magnets, and in our tests on 54 other crystals with direct gaps over 1.2 eV, it missed the refractive index measured below the gap by 3% on average."}, "notes": ["In a magnet one shift for all transitions is crude, and those within an ion's own shell, which colour many such crystals, are missing.", "The onsets share the error of HSE06's gap. In our tests on 44 magnetic insulators of 3d metals, HSE06 missed the measured gap, mostly an edge of absorption, by 0.7 eV on average, and was usually too wide.", "The remaining notes are on the crystal's structure and ground state.", "Nearly all the compounds of Ra from which the hull is built are copies of like elements' compounds, so a missing competing phase is likelier than usual.", "In our tests on oxides, the gap in r²SCAN with a U missed measured ones by 0.5 eV on average, and was about as often too wide as too narrow.", "r²SCAN+U can choose the wrong magnetic order, or give one to a crystal that really has none.", "With a U, an order of the d orbitals can distort a crystal far more than it really does."], "caution": "Some of these results are doubtful; see the notes after them.", "structure": {"cell": {"a": 4.852, "b": 5.535, "c": 9.487, "alpha": 90.03, "beta": 92.03, "gamma": 90}, "sites": [["Ra", "1a", 0, 0, 0], ["Sr", "1a", 0.013, 0.5003, 0.5023], ["Sr", "1a", 0.4889, 0.499, 0.17], ["Sr", "1a", 0.5257, 0.9998, 0.6663], ["Co", "1a", 0.1956, 0.5, 0.8271], ["Co", "1a", 0.3487, 0.0001, 0.343], ["Co", "1a", 0.6953, 0.5, 0.8272], ["Co", "1a", 0.8491, 0.0005, 0.3424], ["O", "1a", 0.0878, 0.2279, 0.2698], ["O", "1a", 0.0989, 0.7725, 0.2703], ["O", "1a", 0.1214, 0.0008, 0.4931], ["O", "1a", 0.4214, 0.5001, 0.678], ["O", "1a", 0.4572, 0.2777, 0.9047], ["O", "1a", 0.457, 0.7223, 0.9049], ["O", "1a", 0.5762, 0.0003, 0.1916], ["O", "1a", 0.6072, 0.2247, 0.4159], ["O", "1a", 0.6168, 0.7764, 0.4163], ["O", "1a", 0.9303, 0.7204, 0.7484], ["O", "1a", 0.9305, 0.2796, 0.7482], ["O", "1a", 0.9669, 0.5001, 0.9782]], "relaxed_in": "r²SCAN+U (U = 2.3 eV on Co)", "starting_structure": "a guess, made by putting other elements into another crystal's structure, with its cell estimated from like compounds, by learned potentials and a fit to DFT's volumes"}, "values": {"refractive_index_at_long_wavelengths": 2.33, "electronic_permittivity": 5.44, "refractive_index_at_589_nm": 2.51, "refractive_index_at_589_nm_by_polarisation": {"at 21° from c": 2.37, "at 17° from b": 2.38, "at 10° from a": 2.75}, "birefringence_at_long_wavelengths": 0.306, "birefringence_at_589_nm": 0.375, "abbe_number": 8.6, "onset_of_direct_absorption_at_1_per_μm_eV": 2.87, "onset_above_band_gap_eV": 0.11, "onset_of_direct_absorption_at_10_per_μm_eV": 3.24, "direct_absorption_at_589_nm_per_μm": 0, "efficiency_of_an_ideal_solar_cell_0.5_μm_thick_by_direct_absorption_percent": 6.1}, "ground_state": {"method": "r²SCAN+U", "program": "dft", "energy_above_hull_meV_per_atom": 17, "magnetic_order": "antiferromagnetic", "kind_of_order_is_decided_in_this_method": false}, "notes_on_the_results": {"notes": ["Those differ slightly, which adds to the error of any difference between the runs, and can by itself fail a check.", "Every transition is moved up by 1.15 eV, which makes the least direct gap 2.77 eV, as in HSE06. That is also its band gap.", "The transition across r²SCAN+U's least direct gap is forbidden or nearly so: its Kane energy 2|p|²/m is under 0.01 eV. The first transition at that point whose mean Kane energy is 1 eV or more lies 1.64 eV higher.", "Some polarisation reaches 1 per μm at 2.81 eV, and at 2.95 eV all of them do, a spread of 0.14 eV. The first polarisation lies nearly perpendicular to the ac plane and the last at 36° from a, 88° apart.", "Up to 10 eV, the mean ε₂, smoothed by 0.1 eV, has a peak of 9.0 at 4.6 eV.", "Sunlight (AM1.5G) offers 3.4 mA/cm² above the band gap of 2.77 eV, of which a film 500 nm thick on a mirror, with no reflection at its front, absorbs 2.7. With only the radiative loss of a perfect absorber with that gap, a film's efficiency would be 6.1%.", "Spin–orbit coupling, which is left out, narrows the band gap by an estimated 0.06 eV, and may move the onsets by as much. The Abbe number would be lower, with the edge so near to blue light.", "The remaining notes are on the crystal's structure and ground state.", "The crystal's structure is within 0.1 Å of space group Pm.", "The crystal's relaxation began in space group Pm with 20 atoms in the primitive cell, and didn't keep that symmetry.", "The magnetic order is undecided, since the lowest states are too close to rank with confidence."]}, "run_times": {"this_property": ["HSE06 single point with band energies (40 atoms, 12 k-points, bands at 2 k-points, spin-polarised): 48 min on 32 vCPUs (Intel Xeon).", "PBEsol+U single point, 2 runs (40 atoms, 8 k-points, spin-polarised): 2.4 to 8.3 min each on 4 vCPUs (Intel Xeon).", "PBEsol+U search for the lowest filling of the orbitals (40 atoms, 8 k-points, spin-polarised, light settings): 6.5 min on 16 vCPUs (Intel Xeon).", "HSE06 single point with band energies (40 atoms, 12 k-points, bands at 2 k-points, spin-polarised): 2.7 min on 32 vCPUs (Intel Xeon).", "r²SCAN+U single point with independent-particle optics, 2 runs (40 atoms, 80 k-points, spin-polarised): 9.6 min (1 k-point for the optics, 136 empty bands) and 2.5 h (193 empty bands, k·p interpolation between the k-points) on 16 vCPUs (Intel Xeon).", "Together these used 73 vCPU-hours."]}}